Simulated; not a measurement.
{"formula": "Cs2Li2NpSe4", "space_group": "C2/m", "property": "effective masses", "method": {"name": "r²SCAN+rVV10 without spin–orbit coupling or phonons, as the bare bands' conductivity masses, averaged over each edge's carriers at 300 K", "program": "The DFT code and BoltzTraP2 26.3.1"}, "notes": ["A carrier's mass is the harmonic mean over directions.", "The distance to the next band is the least at one k-point, among the states within 0.1 eV of the edge.", "The masses are averaged over magnetic domains.", "The moments are held in their order, which a real crystal may have lost at 300 K. Another order, even of nearly the same energy, can halve or double a heavy mass.", "Values are capped at 50 mₑ. A heavier mass is only rough, and the interpolation's noise can make it far too light.", "In reality an actinide's 5f bands are much changed by spin–orbit coupling and by correlation, which are left out, so the figures for any edge that is made of them are only a rough guide.", "The remaining notes are on the crystal's structure and ground state.", "A partly filled 5f shell has several states in r²SCAN, and a calculation can end in one that is up to 0.1 eV per atom above the lowest, with another gap and another ranking of the magnetic orders.", "The ground state's moments on neptunium are the spins alone, without the orbital moments that spin–orbit coupling brings. The real moments on neptunium, and their order, may be quite different, or they may vanish.", "r²SCAN puts the filled 5f levels of neptunium too high and the empty ones too low, so the real gap may be much wider than r²SCAN's.", "With spin–orbit coupling a gap in r²SCAN+rVV10 is usually too narrow, so it needn't be nearer the real one than the gap without.", "r²SCAN+rVV10 can choose the wrong magnetic order, or give one to a crystal that really has none."], "caution": "Some of these results are doubtful; see the notes after them.", "structure": {"cell": {"a": 15.595, "b": 4.297, "c": 8.198, "beta": 108.74}, "sites": [["Cs", "4i", 0.1391, 0, 0.5624], ["Li", "4i", 0.3191, 0, 0.0147], ["Np", "2a", 0, 0, 0], ["Se", "4i", 0.1896, 0, 0.1528], ["Se", "4i", 0.4826, 0, 0.2206]], "relaxed_in": "r²SCAN+rVV10", "starting_structure": "a calculated one from the Alexandria database"}, "values": {"electron_mass_mₑ": 7.2, "electron_masses_by_direction_mₑ": {"along b": 2.7, "normal to the bc plane": 34, "along c": "over 50"}, "electron_density_of_states_mass_mₑ": 9.4, "effective_density_of_conduction_states_at_300_K_per_cm3": 7.2e+20, "distance_to_the_next_conduction_band_of_its_spin_eV": 0.01, "hole_mass_mₑ": 3.4, "hole_masses_by_direction_mₑ": {"along b": 1.9, "at 6° from a": 3.4, "at 6° from the normal to the ab plane": 22}, "hole_density_of_states_mass_mₑ": 4.2, "effective_density_of_valence_states_at_300_K_per_cm3": 2.2e+20, "distance_to_the_next_valence_band_of_its_spin_eV": 0.02}, "ground_state": {"method": "r²SCAN+rVV10", "program": "dft", "energy_above_hull_meV_per_atom": 0, "magnetic_order": "antiferromagnetic"}, "notes_on_the_results": {"notes": ["Electrons: 2.68 mₑ along b, 33.6 normal to the bc plane and 64 along c, with a harmonic mean of 7.16. Their density-of-states mass, with all bands and valleys, is 9.35 mₑ. At the edge's own wavevector, the next band of its spin lies 0.14 eV higher. Among the states within 0.1 eV of the edge, that vertical distance falls to about 0.01 eV.", "The magnetic cell is twice as large as the crystal's primitive cell. That folds the bands, so the next band can be the same one, brought from another wavevector."], "on_the_method": {"known_error": "We have no test on magnets or on bands as narrow as its electrons' and holes', whose masses depend strongly on the functional, and whose real carriers often hop as small polarons."}}, "run_times": {"this_property": ["r²SCAN+rVV10 single point with band energies, 6 runs (18 atoms, 80 k-points, spin-polarised): from 5.7 min (bands at 58 k-points) to 14 min (bands at 320 k-points) on 16 vCPUs, summing to 49 min.", "BoltzTraP2, band interpolation and Boltzmann transport (18 atoms, 18 bands, 379 irreducible k-points): 7 s on 4 vCPUs (AMD EPYC).", "Together these used 13 vCPU-hours."]}}